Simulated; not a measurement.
{"formula": "BaMnCl4", "space_group": "I4_1/amd", "property": "orbital make-up of the electronic states", "method": {"name": "r²SCAN+U+rVV10 (U = 1.7 eV on Mn), with Löwdin's projections of the states", "program": "our DFT code", "known_error": "In our tests on eleven compounds of Cr to Ni, VASP's U, which acts on other orbitals than our DFT code's, gave the d states 1 to 9 points more of the valence edge, in one made the lowest empty state another band's, and moved the d states' centre up by up to 0.4 eV and the anion's p down by up to 0.6 in the five where those were compared, while another choice of orbitals often changes a share by 10 to 60% of itself."}, "notes": ["Our DFT code projects the states on free atoms' orbitals, made orthogonal by Löwdin's method, and our own script averages over energy, so counts and shares are approximate.", "A shell's centre is the mean energy of the middle 80% of its filled states, over all its element's atoms, and its marks are the means around their 10% and 90% points. Its count includes its share of the bonds, so a formally empty shell has one too.", "Energies are from the valence-band top, and states are counted down to −12 eV, or −17 for Ba 5p and Cl 3p. A shell may have gaps between its marks, so its centre is a mean and needn't be a level. Weight in a distant band can pull a mark far out, and the centre too.", "The U lowers the filled states of the shell that it acts on and raises the empty ones, so these figures depend on its size.", "The shares of the highest filled and the lowest empty state are means over any states that are degenerate with them. Those within 0.3 eV can differ, since a flatter band nearby can outweigh that state.", "The rest of the states lies in shells that aren't named, such as most elements' outer s, or in no orbital, as between the atoms. At the lowest empty state it is so large that the named shells are a poor description. Most metals' empty p shells aren't projected on, so their neighbours' counts and shares take in part of that weight.", "The empty d shell of Ba is projected on for the shares, and not for the counts.", "The d shell of Ba is wide enough to take in part of the neighbours' states, so its weight in the filled states can be too high.", "These states are calculated without spin–orbit coupling, which would split Ba 5p.", "The remaining notes are on the crystal's structure and ground state.", "In our tests on five chlorides and bromides, the gap in r²SCAN with a U was up to 1.5 eV too narrow.", "r²SCAN+U+rVV10 can choose the wrong magnetic order, or give one to a crystal that really has none."], "structure": {"origin_choice": 2, "cell": {"a": 9.647, "c": 8.461}, "sites": [["Ba", "4a", 0, 0.75, 0.125], ["Mn", "4b", 0, 0.25, 0.375], ["Cl", "16h", 0, 0.0657, 0.1914]], "relaxed_in": "r²SCAN+U+rVV10 (U = 1.7 eV on Mn)", "starting_structure": "a calculated one from the Alexandria database"}, "values": {"filled_shells": {"Ba 5p": {"electrons_per_atom": 6.0, "centre_eV": -10.89, "lower_mark_eV": -11.2, "upper_mark_eV": -10.8}, "Mn 3d": {"electrons_per_atom": 5.2, "centre_eV": -2.23, "lower_mark_eV": -3.5, "upper_mark_eV": -0.2}, "Cl 3p": {"electrons_per_atom": 5.7, "centre_eV": -1.69, "lower_mark_eV": -3.2, "upper_mark_eV": -0.6}}, "shares_within_0.3_eV_of_the_valence_band_top_percent": {"Cl 3p": 60, "Mn 3d": 36, "Ba 5d": 2, "the rest": 2}, "shares_within_0.3_eV_of_the_conduction_band_bottom_percent": {"Mn 3d": 82, "Ba 5d": 6, "Cl 3p": 3, "the rest": 9}, "shares_of_the_highest_filled_state_percent": {"Cl 3p": 63, "Mn 3d": 35, "the rest": 2}, "shares_of_the_lowest_empty_state_percent": {"Mn 3d": 43, "Cl 3p": 3, "Ba 5d": 2, "the rest": 52}}, "ground_state": {"method": "r²SCAN+U+rVV10", "program": "our DFT code", "energy_above_hull_meV_per_atom": 79, "magnetic_order": "antiferromagnetic"}, "notes_on_the_results": {"notes": ["The highest energy at which Ba 5p holds most of the states is −10.73 eV, and the next band begins 6.95 eV above that."]}, "run_times": {"this_property": ["Our DFT code, r²SCAN+U+rVV10 single point with density of states, 2 runs (12 atoms, 4×4×4 k-mesh, 9×9×9 k-mesh for the density of states, spin-polarised): 80 s to 2.2 min each on 16 vCPUs (Intel Xeon).", "Of these, the runs added for the analysis of the shells (methods run: r²SCAN+U+rVV10) used 21 vCPU-minutes.", "Of these, the runs added for the analysis of the band edges (methods run: r²SCAN+U+rVV10) used 36 vCPU-minutes.", "A calculation may also rest on runs that weren't added for it."]}}